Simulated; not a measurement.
{"formula": "NbGa2Al", "space_group": "I4/mmm", "property": "Bader charges", "method": {"name": "r²SCAN, with Bader's analysis of the density", "program": "our DFT code", "known_error": "In our tests on over 100 crystals, our DFT code's and VASP's mean charges of an element differed by 0.01 e in the median, and by about 0.3 e at most, in perchlorates, where our DFT code's match a calculation with all the electrons."}, "notes": ["A Bader charge is not an oxidation state: in a salt it's usually smaller, and in an alloy it also counts how the atoms share the space.", "Our own script averages the atoms' charges, and gives any maximum of the density on a bond between two like atoms of a non-metal or metalloid to those atoms.", "Electrons between the atoms, as in an electride, count as an atom's unless the density has a maximum there."], "values": {"mean_charges_e": {"Nb": 0.11, "Ga": -0.42, "Al": 0.73}, "mean_basin_volumes_Å3": {"Nb": 17.9, "Ga": 16.4, "Al": 11.5}}, "structure": {"cell": {"a": 3.804, "c": 8.594}, "sites": [["Nb", "2a", 0, 0, 0], ["Ga", "4d", 0, 0.5, 0.25], ["Al", "2b", 0, 0, 0.5]], "relaxed_in": "r²SCAN", "starting_structure": "a calculated one, made by putting other elements into a structure from the Materials Project or the Crystallography Open Database and relaxing it with the learned potential PET-OMat"}, "ground_state": {"method": "r²SCAN", "program": "our DFT code", "energy_above_hull_meV_per_atom": 51, "magnetic_order": "none"}, "notes_on_the_results": {"notes": ["The remaining notes are on the crystal's structure and ground state.", "The crystal lies 51 meV per atom above another structure of this formula, one from Alexandria in space group I-4m2."]}, "run_times": {"this_property": ["Our DFT code, r²SCAN single point with Bader charges (4 atoms, 3,888 k-points): 38 s on 4 vCPUs (Intel Xeon)."]}}